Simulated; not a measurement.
{"subject": "Segregation of Ni in place of Si to the (131) twin boundary of TiSi2 (C54)", "series": ["Guests in place of Si at the (131) twin boundary of TiSi2 (C54), in which the guest changes", "Ni in place of Si at the grain boundaries of TiSi2 (C54), in which the boundary changes"], "method": "Plane-wave PAW r²SCAN, at a cutoff of 480 eV, with no spin–orbit coupling, zero-point energy or entropy. The periodic cell has 144 sites and one guest for every 0.73 nm² of the boundary, 8.3 Å from its images. Its size is fixed, and its second boundary, whose atoms are held, is 13.7 Å away. The learned potential PET-MAD proposed forms at the boundary from 75 starts. r²SCAN relaxed 7 of those forms, mostly the likeliest to be lowest. The perfect crystal, in a cell of 96 sites, was searched likewise. Throughout, the perfect crystal included, the guest replaces one Si atom. It may prefer another sort of site, which isn't compared here. A guest beside a vacancy wasn't tried, and a large one may lie lower there. Relaxations ran to 0.015 eV/Å, looser than the program's default, on 5 k-points with a Gaussian smearing of 0.25 eV. Each energy is a single point on 27 k-points, at a smearing of 0.15 eV, with a search for lower electronic states, extrapolated to no smearing. In those the program solves a few k-points and interpolates to the rest, which isn't its default, and the search's trials take a coarser mesh. The other cells' meshes are about as dense. The other methods are such single points on r²SCAN's lowest structures, scaled to their own volume of TiSi2: PBEsol (360 eV, lengths × 0.996) and RPBE (360 eV, lengths × 1.0114). Neighbours are an element's atoms up to 1.25 times as far as its nearest. A segregation energy is a form's energy less that of the guest's lowest form in the perfect crystal, so a negative one means that the boundary binds it. Whether the guest would dissolve or precipitate isn't tested.", "known_errors": "In our tests on 6 cases in conducting compounds, twice the area moved the lowest segregation energy by 0.03 eV on average (3% of the mean size, and at most 0.05 eV), and the change in the work of separation by 0.02 eV on average (2% of the mean size, and at most 0.03 eV). Harder searches on other potentials found a form over 0.05 eV lower, in the bulk or at the boundary, in 1 of 20 random cases, and on the faces in 1 of 20. The wider cells were of NiAl, RuAl and TiN, the searches were in those, ZrN and TaN, and neither had a silicide or an antisite.", "lab_check": "Too few measurements could be compared to pass or fail our segregation energies in conducting compounds. Against the only one, a loosely measured free energy in NiAl, r²SCAN bound the guest too strongly, by 438% of the measured size.", "clean_boundary": {"method": "r²SCAN", "crystal": "C54", "disorientation_deg": 66.71, "energy_J_m2": 0.543, "excess_volume_A": -0.03, "work_of_separation_J_m2": 3.09, "roomiest_hole_radius_A": 1.89, "roomiest_hole_radius_in_the_bulk_A": 1.74, "repeat_in_coincidence_cells": 1, "found_by": "A search of 1,175 trials on interatomic potentials, ranked by the learned PET-MAD, varied the grains' slide, the boundary's number of atoms and its repeat, at the crystal's composition. r²SCAN relaxed the lowest candidates, and this is the lowest of those that ended soundly, or the simplest that ties with it."}, "in_the_perfect_crystal": [{"form": "in place of Si", "r²SCAN": {"site_without_the_guest": {"neighbours": "5 Si at a mean 2.66 Å and 5 Ti at a mean 2.67 Å", "Voronoi_volume_A3": 13.9}, "guest_to_neighbours_A": {"Si": [2.43, 2.43, 2.47, 2.64, 2.65], "Ti": [2.6, 2.6, 2.74, 2.75, 2.82]}, "guest_Voronoi_volume_A3": 13.2, "largest_move_of_the_host_A": 0.18, "guest_Bader_charge_e": -0.55}}], "at_the_boundary": [{"form": "in place of Si, 0.4 Å from the plane (the roomiest site)", "such_places_per_nm2": 2.74, "r²SCAN": {"site_without_the_guest": {"neighbours": "5 Si at a mean 2.64 Å and 4 Ti at a mean 2.63 Å", "Voronoi_volume_A3": 14.2}, "guest_off_that_site_A": 0.76, "guest_to_neighbours_A": {"Si": [2.32, 2.33, 2.4, 2.43, 2.47], "Ti": [2.5, 2.68, 2.73, 3.04]}, "guest_Voronoi_volume_A3": 13.0, "largest_move_of_the_host_A": 0.22, "guest_Bader_charge_e": -0.69, "segregation_energy_eV": -1.24}}, {"form": "in place of Si, 0.5 Å from the plane", "such_places_per_nm2": 2.74, "r²SCAN": {"site_without_the_guest": {"neighbours": "6 Si at a mean 2.68 Å and 4 Ti at a mean 2.67 Å", "Voronoi_volume_A3": 14.1}, "guest_to_neighbours_A": {"Si": [2.4, 2.41, 2.52, 2.52, 2.53, 2.57], "Ti": [2.55, 2.58, 2.77, 2.95]}, "guest_Voronoi_volume_A3": 12.8, "largest_move_of_the_host_A": 0.32, "guest_Bader_charge_e": -0.55, "segregation_energy_eV": -1.15}}, {"form": "in place of Si, 1.9 Å from the plane (the tightest site)", "such_places_per_nm2": 2.74, "r²SCAN": {"site_without_the_guest": {"neighbours": "6 Si at a mean 2.69 Å and 5 Ti at a mean 2.66 Å", "Voronoi_volume_A3": 13.6}, "guest_to_neighbours_A": {"Si": [2.25, 2.45, 2.52, 2.58, 2.7], "Ti": [2.57, 2.57, 2.69, 2.76, 2.88]}, "guest_Voronoi_volume_A3": 13.0, "largest_move_of_the_host_A": 0.25, "guest_Bader_charge_e": -0.67, "segregation_energy_eV": -0.79}}, {"form": "in place of Si, 1.4 Å from the plane", "such_places_per_nm2": 2.74, "r²SCAN": {"site_without_the_guest": {"neighbours": "6 Si at a mean 2.67 Å and 4 Ti at a mean 2.64 Å", "Voronoi_volume_A3": 13.8}, "guest_off_that_site_A": 0.41, "guest_to_neighbours_A": {"Si": [2.31, 2.35, 2.53, 2.6, 2.66, 2.68], "Ti": [2.66, 2.77, 2.78, 2.96]}, "guest_Voronoi_volume_A3": 13.3, "largest_move_of_the_host_A": 0.36, "guest_Bader_charge_e": -0.5, "segregation_energy_eV": -0.72}}, {"form": "in place of Si, 1.5 Å from the plane", "such_places_per_nm2": 2.74, "r²SCAN": {"site_without_the_guest": {"neighbours": "5 Si at a mean 2.77 Å and 5 Ti at a mean 2.58 Å", "Voronoi_volume_A3": 14.0}, "guest_to_neighbours_A": {"Si": [2.36, 2.61, 2.62, 2.7, 2.79], "Ti": [2.48, 2.5, 2.6, 2.71, 2.88]}, "guest_Voronoi_volume_A3": 13.3, "largest_move_of_the_host_A": 0.29, "guest_Bader_charge_e": -0.59, "segregation_energy_eV": -0.72}}, {"form": "in place of Si, 1.8 Å from the plane", "such_places_per_nm2": 2.74, "r²SCAN": {"site_without_the_guest": {"neighbours": "5 Si at a mean 2.62 Å and 5 Ti at a mean 2.68 Å", "Voronoi_volume_A3": 13.8}, "guest_to_neighbours_A": {"Si": [2.37, 2.39, 2.41, 2.54, 2.68], "Ti": [2.64, 2.65, 2.67, 2.67, 2.93]}, "guest_Voronoi_volume_A3": 13.0, "largest_move_of_the_host_A": 0.26, "guest_Bader_charge_e": -0.59, "segregation_energy_eV": -0.65}}], "lowest_form": {"segregation_energy_eV": {"r²SCAN": -1.24, "PBEsol": -1.2, "RPBE": -1.08}, "agreement": "The methods agree on the sign. In r²SCAN, PBEsol and RPBE the boundary binds the guest. They span 0.16 eV, or 13% of the largest."}, "cohesion": {"method": "The cell is parted at the weakest cut that was found for the clean boundary (others may be as weak) by 13 Å of vacuum, with a dipole correction, and relaxed. The change in the work of separation is the guest's energy on the faces less that in its lowest form at the boundary (Rice and Wang's measure), so a positive one strengthens it and a negative one embrittles it. This is ideal brittle parting, with no plasticity, and it matters only as far as the guest gathers there. r²SCAN relaxed 3 of the potential's forms on the faces.", "lab_check": "Too few measurements could be compared to pass or fail our changes to cohesion in conducting compounds. r²SCAN had the right sign for 0 of 2 guests that mechanical tests find to strengthen NiAl's boundaries, or for 2 of 2 with the guest left where the cut finds it. No other compound was checked.", "with_the_guest_in_its_lowest_form_on_or_just_under_either_face": {"form": "in place of Si, in the outermost plane of a face that ends in Si and Ti", "r²SCAN": {"site_without_the_guest": {"neighbours": "4 Si at a mean 2.57 Å and 3 Ti at a mean 2.70 Å"}, "guest_off_that_site_A": 0.32, "guest_to_neighbours_A": {"Si": [2.37, 2.41, 2.44, 2.44, 2.45], "Ti": [2.78, 2.79, 2.91]}, "largest_move_of_the_host_A": 0.59, "guest_Bader_charge_e": -0.4, "change_in_work_function_eV": 0.07, "segregation_energy_eV": -0.95}, "change_in_work_of_separation_eV_per_guest": {"r²SCAN": 0.29, "PBEsol": 0.38, "RPBE": 0.26}, "at_this_coverage": {"r²SCAN": {"J_m2": 0.06, "percent_of_the_clean_work": 2.1}}, "agreement": "The methods agree on the sign. In r²SCAN, PBEsol and RPBE it raises the work of separation of the boundary. They span 0.12 eV, or 32% of the largest."}, "with_the_guest_left_where_that_cut_finds_it": {"form": "in place of Si, 0.3 Å beneath the outermost plane of a face that ends in Si and Ti, though open to the vacuum", "r²SCAN": {"site_without_the_guest": {"neighbours": "5 Si at a mean 2.76 Å and 4 Ti at a mean 2.64 Å"}, "guest_to_neighbours_A": {"Si": [2.34, 2.38, 2.4, 2.48, 2.71], "Ti": [2.62, 2.79, 2.8, 3.01]}, "largest_move_of_the_host_A": 0.88, "guest_Bader_charge_e": -0.45, "change_in_work_function_eV": 0.06, "segregation_energy_eV": -0.67}, "change_in_work_of_separation_eV_per_guest": {"r²SCAN": 0.57, "PBEsol": 0.7, "RPBE": 0.55}, "at_this_coverage": {"r²SCAN": {"J_m2": 0.12, "percent_of_the_clean_work": 4.0}}, "agreement": "The methods agree on the sign. In r²SCAN, PBEsol and RPBE it raises the work of this parting, which isn't the easiest. They span 0.15 eV, or 21% of the largest."}}, "structure": {"about": "The lowest form at the boundary, relaxed in r²SCAN, in Å, from the guest outwards. The boundary is normal to z.", "cell": [[6.264, 7.484, 0.0], [-3.506, 7.484, 0.0], [0.0, 0.0, 27.433]], "atoms": "Ni 0.00 0.00 0.00; Si 2.29 -0.38 0.02; Si -0.01 -1.48 -1.80; Si -2.38 -0.34 0.05; Si -1.15 1.08 -1.85; Si 1.09 2.21 0.02; Ti -1.39 2.00 0.57; Ti 1.23 0.78 2.25; Ti 1.30 0.71 -2.29; Si -1.23 0.37 2.73; Ti -1.38 -2.71 0.00; Si 1.06 -2.98 0.65; Ti -0.09 -2.08 2.79; Si 2.37 -1.67 2.24; Si 2.42 -1.73 -2.19; Si -2.48 -1.69 -2.16; Si -2.53 -1.68 2.20; Si 0.07 3.19 -2.26; Si -0.01 3.24 2.33; Ti 3.59 1.85 0.57; Ti -1.20 -0.43 -4.00; Ti -3.62 0.75 -2.18; Si 3.71 1.20 -1.93; Ti -3.70 0.79 2.17; Ti 1.13 -3.89 -1.75; Si 3.66 0.37 2.87; Ti 2.49 3.59 -1.73; Ti 0.04 4.70 0.00; Si 2.44 2.91 2.83; Si 1.17 -0.78 4.58; Si 0.01 1.74 4.52; Si 1.25 -0.81 -4.61; Si 0.07 1.71 -4.57; Si -0.03 -2.89 -3.99; Si -1.32 -4.21 -2.25; Si -1.40 -4.21 2.32; Si 2.48 4.31 0.71; Si -0.31 -5.07 0.02; Si -2.38 2.05 -4.05; Si 2.51 2.08 -4.07; Si -1.27 -1.10 5.07; Si 1.05 -4.54 2.80; Ti 3.68 -0.42 -3.99; Ti -2.43 1.37 5.09; Ti 2.46 1.36 5.10; Si -3.64 -0.80 -4.59; Si -3.71 -0.77 4.57; Ti -2.54 -3.25 4.57; Ti -2.47 -3.27 -4.60; Ti 1.30 5.37 2.80; Si 1.35 4.57 -4.00; Si -0.10 -3.64 5.14; Ti -1.09 4.19 -4.59; Ti -1.16 4.23 4.57; Si 3.62 -1.12 5.08; Si 1.37 5.97 -1.85; Si 1.28 3.83 5.15; Si -2.36 0.60 -6.26; Si -1.19 -1.93 -6.33; Si 2.52 0.60 -6.27; Ti 0.00 0.22 6.84; Ti 0.09 0.21 -6.88; Si 1.24 6.97 0.42; Ti 1.35 3.08 -6.30; Si 1.18 -2.25 6.79; Si 1.25 -2.27 -6.84; Si -1.36 -5.73 4.54; Si -1.31 -5.77 -4.56; Si -1.16 2.69 6.87; Si -1.09 2.68 -6.92; Ti -0.03 -4.41 -6.29; Si -2.44 -0.17 7.43; Si 2.44 -0.17 7.44; Si 1.28 2.35 7.37; Ti -1.27 -2.65 7.40; Si -3.71 -2.25 6.78; Si -3.63 -2.26 -6.84; Si 0.18 5.56 -6.33; Si -2.54 -4.79 6.87; Si -2.47 -4.80 -6.91; Ti 0.11 4.83 7.41; Si 1.36 1.56 -8.63; Ti -2.37 -0.91 -8.59; Si -0.10 -5.13 7.37; Ti 2.52 -0.91 -8.60; Si 0.02 -1.31 9.14; Si -1.18 1.21 9.11; Si 0.08 -1.30 -9.17; Si -1.08 1.23 -9.13; Si -1.19 -3.39 -8.56; Si -3.52 1.56 -8.62; Si 0.19 4.09 -8.56; Ti 1.27 0.83 9.73; Si 3.71 1.21 9.11; Ti 1.17 -3.79 9.10; Si 3.81 1.23 -9.13; Ti 1.26 -3.78 -9.15; Si -2.41 -1.66 9.63; Ti -1.38 -7.26 6.84; Si 2.47 -1.67 9.63; Ti -1.29 -7.27 -6.87; Ti 2.55 3.69 9.10; Ti 2.63 3.71 -9.15; Si 0.10 3.30 9.69; Ti -3.61 0.83 9.72; Si -1.27 -4.18 9.69; Si 1.35 0.09 -10.84; Si 1.40 6.18 9.14; Si 1.45 6.19 -9.17; Ti 0.19 2.58 -10.90; Si -3.54 0.09 -10.84; Si -2.34 -2.45 -10.90; Si 2.55 -2.45 -10.90; Ti -1.23 -0.35 11.49; Ti -1.09 -0.30 -11.52; Si 0.11 -2.78 -11.41; Si -0.01 -2.89 11.41; Si 1.21 -0.83 11.76; Si -2.26 2.15 -11.47; Si -2.33 2.11 11.54; Si 2.62 2.15 -11.47; Si 2.56 2.11 11.54; Ti -1.19 -4.91 -10.90; Si 0.08 1.91 11.87; Ti 3.66 -0.35 11.49; Ti 3.80 -0.30 -11.52; Si -3.68 -0.83 11.76; Si 1.37 4.59 11.41; Si 1.49 4.71 -11.41; Ti -2.43 -3.20 11.95; Ti -1.05 4.28 11.95; Si -1.30 -5.58 11.87; Si 0.25 0.99 -13.21; Ti 1.41 -1.40 -13.18; Si -1.01 3.61 -13.02; Ti -3.48 -1.40 -13.18; Si -2.39 -3.87 -13.02; Si -1.00 -1.91 13.70; Si -2.24 0.80 -13.69; Si 2.64 0.79 -13.69; Ti 1.45 3.18 13.71; Ti 0.07 -4.30 13.71; Si -1.13 -6.49 -13.21; Si 0.38 5.57 13.70"}, "run_times": ["relaxations with the learned potential PET-MAD, which propose the guest's sites, 3 runs (96 to 144 atoms): 65 to 201 s each on 16 vCPUs (AMD EPYC, Intel Xeon).", "r²SCAN relaxation, 13 runs (96 to 144 atoms): 104 to 1,276 s each on 8 vCPUs (AMD EPYC, AMD EPYC 9755, Intel Xeon, Intel Xeon 6975P-C).", "r²SCAN single point, with a search for lower electronic states, in the DFT code (96 atoms): 502 s on 8 vCPUs (AMD EPYC).", "r²SCAN single point, with a search for lower electronic states, in the DFT code (96 atoms): 21 s on one H200.", "PBEsol stresses of the perfect crystal, for its lattice, in the DFT code (6 atoms): 76 s on 16 vCPUs (AMD EPYC).", "PBEsol single point, with a search for lower electronic states, in the DFT code, 2 runs (96 atoms): 198 to 225 s each on 8 vCPUs (AMD EPYC, Intel Xeon).", "RPBE stresses of the perfect crystal, for its lattice, in the DFT code (6 atoms): 59 s on 16 vCPUs (AMD EPYC).", "RPBE single point, with a search for lower electronic states, in the DFT code, 2 runs (96 atoms): 158 to 172 s each on 8 vCPUs (AMD EPYC, Intel Xeon).", "r²SCAN relaxation, in which at least one calculation stopped for want of memory, 5 runs: 364 to 759 s each on 8 vCPUs (AMD EPYC 9755, Intel Xeon 6975P-C).", "r²SCAN relaxation (144 atoms): 526 s on 16 vCPUs (Intel Xeon).", "r²SCAN relaxation, 4 runs (144 atoms): 20 to 31 s each on one H100.", "r²SCAN single point, with a search for lower electronic states, in the DFT code, 8 runs (144 atoms): 357 to 1,026 s each on 16 vCPUs (AMD EPYC, AMD EPYC 9755, Intel Xeon, Intel Xeon 6975P-C).", "PBEsol single point, with a search for lower electronic states, in the DFT code, 5 runs (144 atoms): 18 to 31 s each on one H100.", "RPBE single point, with a search for lower electronic states, in the DFT code, 5 runs (144 atoms): 18 to 40 s each on one H100.", "r²SCAN single point, with a search for lower electronic states, in the DFT code, 2 runs (144 atoms): 46 to 84 s each on one H100."]}